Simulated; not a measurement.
{"formula": "Ti9NbZn2", "space_group": "P4/mmm", "property": "electric field gradients and quadrupole couplings", "method": {"name": "r²SCAN", "program": "dft", "known_error": "In our tests on 74 crystals, none a known magnet or with a U, 83 quadrupole couplings lay typically 10% from the measured ones, but small ones can be far off, and in four salts with nearly degenerate d orbitals Fe's Mössbauer splittings were mostly 1.6 to 3 times too large."}, "notes": ["The gradients are for atoms at rest. Vzz is the tensor's principal value of largest size. A coupling is the size of eQVzz/h, for the isotope's tabulated quadrupole moment Q (Stone, IAEA, INDC(NDS)-0833, 2021). A site's number counts its element's sites in the structure's order.", "The gradients are those of the magnetic state, whose order, uneven filling of the orbitals or slight distortion can give a site a gradient or an asymmetry that the structure's symmetry forbids. Where it makes a site's atoms differ, the largest is given. An NQR line leaves out the hyperfine field of that order, which would split it.", "The remaining notes are on the crystal's structure and ground state.", "r²SCAN can give a metal moments that are too large, or that the real one lacks, and can choose the wrong order."], "caution": "Some of these results are doubtful; see the notes after them.", "structure": {"cell": {"a": 4.039, "c": 12.275}, "sites": [["Ti", "1a", 0, 0, 0], ["Ti", "2e", 0, 0.5, 0.5], ["Ti", "2g", 0, 0, 0.3401], ["Ti", "4i", 0, 0.5, 0.1713], ["Nb", "1c", 0.5, 0.5, 0], ["Zn", "2h", 0.5, 0.5, 0.3378]], "relaxed_in": "r²SCAN", "starting_structure": "a calculated one from the Alexandria database"}, "values": {"sites": {"Ti1": {"Vzz_1e21_V_per_m2": -0.21, "asymmetry": 0.0, "isotope": "49Ti", "quadrupole_coupling_size_MHz": 1.24, "highest_NQR_line_MHz": 0.265}, "Ti2": {"Vzz_1e21_V_per_m2": -1.33, "asymmetry": 0.34, "isotope": "49Ti", "quadrupole_coupling_size_MHz": 7.92, "highest_NQR_line_MHz": 1.68}, "Ti3": {"Vzz_1e21_V_per_m2": -1.09, "asymmetry": 0.0, "isotope": "49Ti", "quadrupole_coupling_size_MHz": 6.52, "highest_NQR_line_MHz": 1.4}, "Ti4": {"Vzz_1e21_V_per_m2": -0.4, "asymmetry": 0.87, "isotope": "49Ti", "quadrupole_coupling_size_MHz": 2.4, "highest_NQR_line_MHz": 0.473}, "Nb": {"Vzz_1e21_V_per_m2": -5.6, "asymmetry": 0.0, "Vzz_axis": "along c", "isotope": "93Nb", "quadrupole_coupling_size_MHz": 43.3, "highest_NQR_line_MHz": 7.22}, "Zn": {"Vzz_1e21_V_per_m2": 0.9, "asymmetry": 0.0, "isotope": "67Zn", "quadrupole_coupling_size_MHz": 2.65, "highest_NQR_line_MHz": 0.794}}}, "ground_state": {"method": "r²SCAN", "program": "dft", "energy_above_hull_meV_per_atom": 54, "magnetic_order": "antiferromagnetic"}, "notes_on_the_results": {"notes": ["By Löwdin's projections, Nb's d orbitals hold 4.62 electrons, and dxy + dx²−y² − (dxz + dyz)/2 − dz² is −0.05, with z along the axis of Vzz. These counts move charge from anions to cations, so they compare only between sites with like neighbours, and to about 0.03 electron. A positive imbalance makes Vzz more positive, but uneven p orbitals, which aren't counted, often outweigh it.", "At Ti1, Ti2, Ti3, Ti4 and Zn, a coarser mesh of k-points may change the gradient by up to a quarter, or by 0.04 × 10²¹ V/m² where it is small.", "Where the asymmetry is near 1, Vzz's sign and axis say little."]}, "run_times": {"this_property": ["r²SCAN single point with electric field gradients, 2 runs (24 atoms, spin-polarised): 98 s (243 k-points) and 3.4 min (512 k-points) on 16 vCPUs (AMD EPYC).", "r²SCAN single point (24 atoms, 243 k-points, spin-polarised): 1.9 min on 16 vCPUs (AMD EPYC).", "Together these used 1.8 vCPU-hours."]}}